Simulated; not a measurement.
{"formula": "Ru2NbIn", "space_group": "P4/mmm", "property": "optical response and colour of a metal", "method": {"name": "r²SCAN", "program": "dft", "known_error": "In our tests on 21 metals, its reflectance near 633 nm missed the measured one by 4 percentage points in the median, but by 19 to 28 in copper, TiN and AuAl₂, and in an earlier test by 38 in VN."}, "notes": ["The spectrum is that of independent particles, without local fields or spin–orbit coupling. The free electrons' damping isn't calculated, but taken as 0.1 eV. The transitions between bands are smeared by 0.1 eV, and their lifetimes, which would smooth peaks and dips, are left out.", "A reflectance is a flat surface's at normal incidence, and the colour is that of its mirror reflection in daylight. They and ε are means over polarisations. The film is free-standing and has that mean ε, and the sunlight is AM1.5G. The sphere is far smaller than the wavelength, and a value for a range is a mean over photon energy. The dip is the lowest clear local minimum from 390 to 750 nm, and its place is only rough.", "The lowest plasmon is taken as the first energy at which ε₁ rises through zero with an ε₂ under 2, or under 5 if that zero is sharp. The strongest peak of energy loss can lie far higher. Over 8 eV ε₁ often grazes zero, so the plasmon can be many eV wide, and another zero could have counted. Its energy hasn't been tested against measurement."], "values": {"unscreened_plasma_energy_of_free_electrons_eV": 2.28, "least_unscreened_plasma_energy_over_polarisations_eV": 1.39, "polarisation_of_plasmon_and_onset": "across c", "lowest_plasmon_eV": 13.56, "interband_onset_eV": null, "reflectance_percent": {"450 nm": 54, "550 nm": 58, "633 nm": 57, "650 nm": 56}, "permittivity_at_633_nm": {"ε1": 25, "ε2": 33}, "dip_in_reflectance": {"wavelength_nm": 430, "reflectance_percent": 52}, "interband_ε2": {"0.5 eV": 21, "0.75 eV": 17, "1 eV": 18, "1.25 eV": 22, "1.5 eV": 26, "2 eV": 35, "3 eV": 24, "5 eV": 14}, "colour_CIELAB": {"L*": 81, "a*": -2, "b*": 3, "C*": 4}, "sunlight_absorbed_by_an_opaque_piece_percent": 45, "daylight_through_a_10_nm_film_percent": 12, "width_of_hyperbolic_range_eV": 0.0, "absorption_of_a_small_sphere_in_water_um2_per_um3": {"400 to 700 nm": 7.5, "700 to 1350 nm": 2.3}, "mean_interband_ε2_from_800_to_2500_nm": 20}, "structure": {"cell": {"a": 3.192, "c": 6.336}, "sites": [["Ru", "2g", 0, 0, 0.2335], ["Nb", "1c", 0.5, 0.5, 0], ["In", "1d", 0.5, 0.5, 0.5]], "relaxed_in": "r²SCAN", "starting_structure": "a calculated one from the Open Quantum Materials Database"}, "ground_state": {"method": "r²SCAN", "program": "dft", "energy_above_hull_meV_per_atom": 38, "magnetic_order": "none"}, "notes_on_the_results": {"notes": ["The free electrons' plasma energy is 2.28 eV (2.6 across c and 1.4 along c). The plasmon is given for light polarised across c, where the crystal conducts best. That polarisation's ε₁ first rises through zero at 0.45 eV, but with an ε₂ of 34 that is too damped to count as a plasmon. The lowest zero that is sharp, or has little loss, is the plasmon at 13.56 eV.", "Up to 8 eV, the mean ε₂ of the transitions between bands has a local peak of 35 at 2.1 eV. For light polarised across c, the ε₂ of the transitions between bands is already over 1 at 0.3 eV, the lowest energy that is looked at, so no onset is given. A clear window, in which it stays under 1 just above the plasmon, is looked for only where the plasmon lies under 5 eV.", "At 633 nm, depending on the polarisation, it reflects 55% across c and 61% along c, a contrast of 5 points by the unrounded values.", "The absorption of a small sphere of it in water has no strong, clear peak between 0.5 and 5 eV, but rises to 37 μm² per μm³ by 5 eV. The sphere's plasmon needs ε₁ near −3.5 and a small ε₂.", "From 3.39 eV to 4.02 eV, ε₁ is negative for one polarisation and positive for another, and that is the widest of several such stretches. But to count as hyperbolic it has to be larger in size than ε₂ in both, and no such range is 0.05 eV wide. Within that stretch it comes nearest at 3.64 eV, where ε is −1.5 + 21i across c and 3.2 + 21i along c.", "The remaining notes are on the crystal's structure and ground state.", "The crystal lies 38 meV per atom above another structure of this formula, one from the Materials Project in space group Fm-3m."]}, "run_times": {"this_property": ["r²SCAN single point with independent-particle optics (4 atoms, 968 k-points, 484-point k-mesh for the optics, 66 bands, k·p interpolation between the k-points): 52 s on 4 vCPUs (Intel Xeon)."]}}